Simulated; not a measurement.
{"formula": "BaHfN2", "space_group": "P4/nmm", "property": "point defect", "of": {"defect": "interstitial Hf"}, "method": {"name": "DD-RSH-CAM supercell at one k-point, with the atoms held where r²SCAN left them after a search in PBEsol, and corrected for its size", "program": "VASP 6.6.1, with our DFT code for the band gap and the permittivities, and pydefect 0.10.1 for the correction", "known_error": "This sort of defect wasn't checked systematically, but donors' levels deeper than 0.1 eV were 0.4 eV from measured ones on average, and anion vacancies' 0.2 eV."}, "notes": ["Charges from +4 to +2 were calculated, in a supercell of 64 atoms whose images lie 11.7 Å apart. There, at one mean-value k-point, away from Γ, VASP relaxed eight defect structures with PBEsol, and then, with r²SCAN, the best at each charge that the defect held. A relaxation stops, often at its first step in the second functional, once it is predicted to gain under 4 meV more in the first or 8 meV in the second, and that gain is counted. One that runs out of steps may have up to 50 meV left. The size correction (after Kumagai and Oba) uses a static permittivity of 20 to 31 by axis.", "Only its likeliest places were calculated, so a lower one may have been missed. Only the nearest neighbours are listed, so longer bonds may be left out.", "A shallow level's depth isn't the hybrid's own, since the model takes its mass and permittivity from the study in r²SCAN.", "The remaining notes are on the crystal's structure and ground state.", "The gap in r²SCAN is typically 20 to 30% too narrow, by our tests."], "caution": "Some of these results are doubtful; see the notes after them.", "structure": {"origin_choice": 2, "cell": {"a": 4.132, "c": 8.394}, "sites": [["Ba", "2c", 0.25, 0.25, 0.3486], ["Hf", "2c", 0.25, 0.25, 0.9145], ["N", "2a", 0.75, 0.25, 0], ["N", "2c", 0.25, 0.25, 0.679]], "relaxed_in": "r²SCAN", "starting_structure": "a calculated one from the Materials Project"}, "values": {"host_band_gap_eV": 2.61, "stable_charges": [4, 3, 2, 1, 0], "further_charges_may_be_stable": true, "transition_levels": [{"charges": "+4/+3", "above_valence_band_eV": 2.51, "below_conduction_band_eV": 0.1, "kind": "shallow donor"}, {"charges": "+3/+2", "above_valence_band_eV": 2.56, "below_conduction_band_eV": 0.06, "kind": "shallow donor"}, {"charges": "+2/+1", "above_valence_band_eV": 2.59, "below_conduction_band_eV": 0.02, "kind": "shallow donor"}, {"charges": "+1/0", "above_valence_band_eV": 2.61, "below_conduction_band_eV": 0.0, "kind": "shallow donor"}]}, "ground_state": {"method": "r²SCAN", "program": "our DFT code", "energy_above_hull_meV_per_atom": 0, "magnetic_order": "none"}, "notes_on_the_results": {"notes": ["VASP then ran DD-RSH-CAM on two of the defect's structures and on the perfect cell, with the atoms held. Those are the states that were stable in r²SCAN or might become so, and the hybrid hasn't tested any other charge. The valence-band top is the perfect cell's highest level, moved by r²SCAN's step from its k-point to the true top, and the gap of 2.6 eV is DD-RSH-CAM's by our DFT code. These values leave out spin–orbit coupling, which narrows the ground state's gap by 0.07 eV. DD-RSH-CAM's share of exact exchange falls from 100% at short range to 15% at long range, which is the inverse of the crystal's electronic permittivity, and is half way between at 0.4 Å. Where a band edge is made of d levels whose shell isn't full, DD-RSH-CAM's gap can be far too wide: by 1 to 3 eV in the monoxides from MnO to NiO (Liu et al., 2020, J. Phys.: Condens. Matter 32, 015502). In our tests it is 0.7 eV too wide in TiO₂, whose shell is empty, and in LiCoO₂, whose cobalt has no moment, it is 6.5 eV where HSE06 gives 4.2.", "As the Fermi level rises through the gap, the defect's charge goes from +4 to +3, then +2, then +1, then 0. (+4/+3) is shallow: no deeper state of its electron was found, and a hydrogen-like model with a calculated band mass of 0.33 free-electron masses binds it by roughly 0.097 eV. (+3/+2) is shallow: no deeper state of its electron was found, and a hydrogen-like model with a calculated band mass of 0.33 free-electron masses binds it by roughly 0.055 eV. (+2/+1) is shallow: no supercell had that charge, and a hydrogen-like model with a calculated band mass of 0.33 free-electron masses binds it by roughly 0.024 eV. (+1/0) is shallow: no supercell had that charge, and a hydrogen-like model with a calculated band mass of 0.33 free-electron masses binds it by under 0.01 eV. No negative state was found to be stable in the gap.", "Counting from the valence-band top, the study from r²SCAN's energies, in HSE06's gap of 2.3 eV, has (+4/+3) shallow, about 0.097 eV from the conduction-band bottom by a hydrogen-like model; (+3/+2) shallow, about 0.055 eV from the conduction-band bottom by a hydrogen-like model; (+2/+1) shallow, about 0.024 eV from the conduction-band bottom by a hydrogen-like model; (+1/0) shallow, under 0.01 eV from the conduction-band bottom by a hydrogen-like model.", "At a charge of +4, it has 4 N at 2.09 Å.", "In DD-RSH-CAM some of the charge is in a band at a charge of +3, so that state is left out.", "Where Hf has a partly filled d or f shell, its levels are less sure, since its structures and spins are r²SCAN's, and a hybrid too can misplace such a shell. No run was made at a charge of +1 and 0, so a deeper state there isn't ruled out. No run was made at a negative charge, since the search stops where PBEsol shows no level of the defect's own for more electrons, so such a state isn't ruled out.", "These further numbers aren't settled. A state at a charge of +3 isn't counted, since some of the charge is in a band. If it is counted, then by DD-RSH-CAM's own states, at +4 and +3, (+4/+3) lies 0.19 eV below the conduction-band bottom. The energy of so spread an electron depends on the cell. At its one k-point, the perfect crystal's lowest empty level lies 0.49 eV above the conduction-band bottom, and the electron gains up to 0.27 eV by exchange with itself."]}, "run_times": {"this_property": ["Our DFT code, r²SCAN DFPT permittivity and Born charges with their ground state (8 atoms, 100 k-points, further k-points of its own for the field's response): 47 s on 4 vCPUs (AMD EPYC).", "Our DFT code, RPA@r²SCAN dielectric matrix at one q-point with its ground state (8 atoms, 4 k-points, 1,287 empty bands, 150 eV screening cutoff): 20 s on 16 vCPUs (AMD EPYC).", "Our DFT code, DD-RSH-CAM single point (8 atoms, 64 k-points): 29 s on 16 vCPUs (AMD EPYC).", "Our DFT code, DD-RSH-CAM's screened stand-in single point with band energies (8 atoms, 64 k-points, bands at 1 k-point): 34 s on 16 vCPUs (AMD EPYC).", "Our DFT code, r²SCAN single point (8 atoms, 64 k-points): 10 s on 4 vCPUs (Intel Xeon Platinum 8488C).", "Our DFT code, HSE06 single point with band energies (8 atoms, 64 k-points, bands at 1 k-point): 25 s on 16 vCPUs (AMD EPYC).", "Our DFT code, r²SCAN single point with band energies (8 atoms, 128 k-points, bands at 4 k-points): 8 s on 4 vCPUs (AMD EPYC).", "Our DFT code, r²SCAN DFPT Γ-point phonons, permittivity and Born charges with their ground state (8 atoms, 100 k-points, further k-points of its own for the field's response): 25 s on 16 vCPUs (AMD EPYC).", "pydefect, finite-size charge corrections, 13 runs: 2 s each on 4 vCPUs (Intel Xeon), summing to 26 s.", "Its runs, timed or not, include those on the perfect crystal, and the semilocal search for the defect's structures."]}}